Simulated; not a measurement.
{"formula": "HfCo2Pd", "space_group": "P4/mmm", "property": "magnetic ground state among collinear orders", "method": {"name": "r²SCAN", "program": "dft", "known_error": "On metals of V to Ni other than oxides and halides in our tests, it told rightly whether a magnet has a net moment or is an antiferromagnet in 82 of 96, made strong magnets' net moments 14% too large on average, and gave moments to 13 of 22 that have no magnetic order. Its competing phases and elements may have used any of our builds. Put on one zero, their energies agreed within 0.13 meV per atom in nine of ten, but about one magnetic run in fifty ended in another state."}, "notes": ["The moments are spins alone, and a site's is that within a sphere whose radius is about 0.4 of its atom's shortest bond.", "The values with spin–orbit coupling rest on a further run, with no atom moved and the spins started along c. All the others leave it out.", "Moments that are too large can reverse the polarisation's sign, as they do in iron.", "r²SCAN puts the magnetic metals Cr, Fe and Co too low in energy beside many of their compounds, so one that has been made can seem unstable, most of all where that element is among its competing phases.", "In our tests r²SCAN made most magnetic metals' net moments too large, a few by over half. A weak moment can be several times too large, and even a large one may not be real."], "caution": "Some of these results are doubtful; see the notes after them.", "structure": {"cell": {"a": 3.799, "c": 3.871}, "sites": [["Hf", "1a", 0, 0, 0], ["Co", "2e", 0, 0.5, 0.5], ["Pd", "1c", 0.5, 0.5, 0]], "relaxed_in": "r²SCAN", "starting_structure": "a calculated one from the Alexandria database"}, "values": {"magnetic_order": "ferromagnetic", "kind_of_order_is_decided_in_this_method": true, "net_moment_μB_per_formula_unit": 1.83, "magnetisation_T": 0.38, "site_moments_μB": {"Hf": -0.28, "Co": 1.34, "Pd": -0.05}, "spin_polarisation_at_fermi_level_percent": -89, "with_spin_orbit": {"sizes_of_spin_moments_μB": {"Hf": 0.28, "Co": 1.34}, "net_spin_moment_μB_per_formula_unit": 1.86}, "without_it_on_the_same_k_points": {"sizes_of_spin_moments_μB": {"Hf": 0.28, "Co": 1.34}, "net_spin_moment_μB_per_formula_unit": 1.84}, "list_of_orders": [{"order": "parallel spins", "energy_meV_per_magnetic_atom": 0}, {"order": "spins opposed in none of the Co–Co pairs at 2.69 Å, none at 3.80 Å and half at 3.87 Å", "energy_meV_per_magnetic_atom": 21}, {"order": "spins opposed in none of the Co–Co pairs at 2.69 Å, none at 3.80 Å and all at 3.87 Å", "energy_meV_per_magnetic_atom": 40}, {"order": "spins opposed in half of the Co–Co pairs at 2.69 Å, all at 3.80 Å and none at 3.87 Å", "energy_meV_per_magnetic_atom": 102}, {"order": "spins opposed in all of the Co–Co pairs at 2.69 Å, none at 3.80 Å and all at 3.87 Å", "energy_meV_per_magnetic_atom": 189}]}, "ground_state": {"method": "r²SCAN", "program": "dft", "energy_above_hull_meV_per_atom": 144}, "notes_on_the_results": {"notes": ["By their coarse meshes of k-points, the list's energies can be several meV off.", "The polarisation is averaged over about 0.1 eV, and is negative since it favours the minority spin.", "The opposed moments on Hf are too small to count in the order's name, and over 0.5 μB they would make it ferrimagnetic.", "This is the lowest state found from 11 collinear starts. The list's distances and energies, per Co, are from rougher runs with fewer k-points, on the structure relaxed from parallel spins. With the two compared states relaxed and with the full k-points, the best other state of short period (spins opposed in none of the pairs at 2.69 Å, none at 3.80 Å and all at 3.87 Å) lies 39 meV per Co higher. An order that turns over less often, as with two layers up and two down, or unevenly, as with one spin in four, lies closer to parallel spins, at +20 meV per Co with the full k-points, but isn't counted as the best other state. The list leaves out further states, from +126 up."]}}